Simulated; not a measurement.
{"step": "SiHCl3* → SiCl3* + H*", "covered_by": "Mo*, 24 in the cell, or 19.4 a nm²", "face": "tetragonal MoSi₂(112)", "about": "Part of a network of reactions for the thermal atomic layer deposition of MoSi2 on itself. The slab was cut from the crystal at rev-vdW-DF2's lattice (a = 3.215, c = 7.867 Å), and is 8.3 Å thick, with its lowest 57% of atoms held and Si outermost. In rev-vdW-DF2 it had the lowest surface energy of 19 endings of 9 low-index faces that aren't polar, each in its smallest cell, at chemical potentials midway between those of the film's equilibria with its two neighbouring solids. In rev-vdW-DF2's tests of this slab with Cl, CO and an adatom, a finer k-mesh than the energies' moved an energy of adsorption by up to 0.02 eV (1.8%), a wider cell (where the site was the same) by 0.03 eV (2.3%), and more held layers by 0.09 eV (7.4%), where the percentages are of those energies' mean size. Its outer atoms shift off their symmetric places, in patterns that lie within 0.02 eV a cell of one another. The film is taken to be this form of the crystal, though it may grow in another, or be amorphous.", "method": "Plane-wave PAW DFT in our DFT code. rev-vdW-DF2 made the structures and vibrations, from starts that learned potentials proposed, and r²SCAN+rVV10, optB88-vdW and RPBE are single points on those structures. optB88-vdW is close kin to rev-vdW-DF2, so their agreement shows little. RPBE has no dispersion, so it binds large fragments too weakly, to the slab and to each other. A star marks what is adsorbed. Energies are electronic, with no zero-point energy unless they say so. PET-MAD ran with D3 dispersion. The slab is Mo24Si60, with its lowest 48 atoms held, in a cell of 1.24 nm² by 30 Å, with a dipole correction. Its k-mesh is 2×2 shifted for structures and 3×3 for energies, which are extrapolated from a Gaussian smearing of 0.2 eV. Each energy had a search for lower electronic states. rev-vdW-DF2's also tested for a magnet, and the other methods have spin only where it found one. In a bond or a structure the slab's atoms are marked (s) and the layer's (l), and z is from the slab's highest atom under the layer alone. Atoms count as bonded within 1.22 times the sum of their covalent radii plus 0.1 Å, and hollows of different stacking aren't told apart. Wavenumbers are with the slab held still, so by the reduced mass the stretch of a bond to one of its atoms is too low, by up to about half where that atom is much the lighter. The layer is held still too, so the stretch of a heavy atom's bond to one of its light atoms can be several times too low. The layer serves as the surface. Its atoms stay near their places in the lowest arrangement found in which all touch the slab, and none of the slab's moves by over about 1.8 Å. Each energy is taken against that layer alone. Whatever the equation names is added to the whole layer. Whether such a layer would form, or last at a process's temperature, isn't tested here. Each reactant and product is at its lowest found, in a cell of its own with the whole layer. But SiHCl3* was sought by landing the free molecule, so a lower form may lie behind a barrier. A path may pass through such a form, and the values still count from the given one.", "the_layer_alone_in_rev-vdW-DF2": {"copies_by_their_bonds": {"Mo to 1 Si": 9, "Mo to 2 Mo and 5 Si": 6, "Mo to 1 Mo and 2 Si": 3, "Mo to 1 Mo and 3 Si": 3, "Mo to 2 Si": 3}, "contacts_of_bonding_length_between_copies": {"Mo–Mo": 73}}, "search": "The learned potential PET-MAD began 36 scans and 80 guesses with the bonds half made, and refined the lowest. DFT tried 2 of its lowest paths, and a lower one may exist. Moves between sites are taken to be faster than the step.", "known_errors": ["Against 15 barriers of small molecules on Ru, Rh, Ir and NiAl, derived from measurements (three are those of functionals that match molecular beams, one of them RPBE), the mean absolute error was 0.41 eV (46% of the mean size) in rev-vdW-DF2, 0.50 (55%) in r²SCAN+rVV10, 0.35 (39%) in optB88-vdW and 0.16 (18%) in RPBE. On average rev-vdW-DF2 put the 7 from the gas 0.56 eV (77%) too low, the 5 splittings on the surface 0.29 eV (31%) too low and the 3 recombinations 0.28 eV (22%) too high. In rev-vdW-DF2, 29 differences between them of over 0.2 eV (0.87 on average) were 58% off, and 86% had the right sign. So rev-vdW-DF2 missed our pass mark (0.2 eV and 25%, with differences under 50% off and 85% right in sign). RPBE met it. Trends between faces are barely tested. No measured case had a halogen, a precursor or a large ligand, or was on Mo or a silicide.", "That check is of clean faces. Among spectators only two values were checked, water's binding among O on Ru and CO's barrier to burning among O on Rh (with 0.44 of a layer, against the measured 0.5), and the mean absolute error was 0.18 eV (20% of the mean size) in rev-vdW-DF2, 0.33 (37%) in r²SCAN+rVV10, 0.18 (21%) in optB88-vdW and 0.27 (30%) in RPBE. These are too few for a pass.", "A lower arrangement may exist. A fragment that is no step's reactant has seldom had such a start.", "Of 161 random states and tops on covered faces, a search twice as long from another seed found one lower by over 0.1 eV for 29 (18%), by 1.12 eV at most, and only a higher one for 25. It found one for 1 of the 2 that had none.", "In 14 random cases with no spin in the narrower cells, VASP's r²SCAN+rVV10 gave the saddles' heights over their two ends within 0.008 eV of this program's on average (1.0% of their mean size), and 0.04 eV at worst."], "outcome": "On the lowest proposed path DFT couldn't converge this step's saddle, so the barrier is only an estimate, which may be too high or too low. The top is no stationary point: DFT relaxed it with its reacting coordinates held where PET-MAD's path was highest, and with springs on any other bond within the adsorbate that was about to part. ", "top_above_the_reactants_eV": {"clean": {"rev-vdW-DF2": 0.5, "r²SCAN+rVV10": 0.59, "optB88-vdW": 0.55, "RPBE": 0.67}}, "top_above_the_free_molecule_eV": {"clean": {"rev-vdW-DF2": 0.1, "r²SCAN+rVV10": 0.18, "optB88-vdW": 0.05, "RPBE": 0.9}}, "in_rev-vdW-DF2": {"apart": {"SiHCl3*": "Cl to 1 Mo (×2)", "H*": "H to 3 Mo"}, "at_the_top": {"bonds_to_the_slab_Å": {"Cl1–Mo(l)": [2.57], "Cl4–Mo(l)": [2.71], "Cl5–Mo(l)": [2.61]}, "own_bonds_Å": {"Cl1–Si2": 2.1, "Si2–H3": 1.48, "Si2–Cl4": 2.08, "Si2–Cl5": 2.1}, "bader_charge_e": -0.24, "bader_charges_e": {"Cl1": -0.74, "Si2": 2.65, "H3": -0.61, "Cl4": -0.78, "Cl5": -0.76}, "work_function_eV": {"the_layer_alone": 4.26, "with_it": 3.54}, "wavenumbers_cm-1": "33 46 49 85 114 120 144 155 177 329 478 481 660 691 2219", "structure_Å": "Cl1 0.00 0.00 4.95; Si2 -1.95 -0.59 5.46; H3 -1.98 -0.50 6.94; Cl4 -3.26 0.80 4.64; Cl5 -2.41 -2.57 4.97; Mo(l) 0.19 -0.29 2.40; Mo(l) -2.63 1.38 2.07; Mo(l) -2.80 -3.28 2.48"}}, "notes": ["SiHCl3* is bound differently on the clean face (no bond to the slab), so the two faces' values are of unlike states.", "SiHCl3* is taken as it lands from the gas, with no full bond from its Si to the slab. A form with one may be much lower, and may be the one in which it lands on another face.", "Past the top further bonds part, to give 3 Cl* + H* + Si*, so the path doesn't end at the equation's products."], "doubts": ["Some of these results are doubtful; see the notes after them."], "notes_on_the_results": {"doubts": ["In rev-vdW-DF2 3 of 5 starts of SiHCl3* didn't stay as they were. The lowest of those became SiHCl2* + Cl*, 3.02 eV below the given state, which may be short-lived.", "On PET-MAD 75 of 112 starts of SiHCl3* broke up, so it may split as it lands. Its state is only the lowest that stayed whole.", "In rev-vdW-DF2 1 of 5 starts of H* didn't stay as they were. The lowest of those moved an atom of the surface by 1.9 Å, 0.84 eV below the given state, which may be short-lived."]}, "run_times": ["a search for a fragment's layers with the learned potential PET-MAD (112 atoms): 2,851 s on 16 vCPUs (AMD EPYC).", "anneals by molecular dynamics, and relaxations with a learned potential, and not DFT (108 atoms): 99 s on one shared H100.", "relaxations with a learned potential, and not DFT (108 atoms): 1 s on one shared H100.", "rev-vdW-DF2 relaxation of a slab in our DFT code, 4 runs (108 atoms): 120 to 332 s each on 16 vCPUs (AMD EPYC).", "rev-vdW-DF2 single point on a slab in our DFT code, with a search for lower electronic states, 4 runs (108 to 113 atoms): 24 to 526 s each on 16 vCPUs (AMD EPYC).", "a search for a fragment's poses with the learned potential PET-MAD (113 atoms): 2,066 s on 16 vCPUs (Intel Xeon).", "a search for a step's saddles with the learned potential PET-MAD (113 atoms): 4,906 s on 16 vCPUs (AMD EPYC).", "rev-vdW-DF2 search for a saddle and its ends in our DFT code, with the learned potential PET-MAD choosing the steps (113 atoms): 13,984 s on 16 vCPUs (Intel Xeon).", "r²SCAN+rVV10 single point on a slab in our DFT code, with a search for lower electronic states, 2 runs (108 to 113 atoms): 282 to 317 s each on 16 vCPUs (AMD EPYC, Intel Xeon).", "optB88-vdW single point on a slab in our DFT code, with a search for lower electronic states, 2 runs (108 to 113 atoms): 53 to 161 s each on 16 vCPUs (AMD EPYC, Intel Xeon).", "RPBE single point on a slab in our DFT code, with a search for lower electronic states, 2 runs (108 to 113 atoms): 80 to 181 s each on 16 vCPUs (AMD EPYC, Intel Xeon).", "rev-vdW-DF2 force constants of an adsorbate by finite differences in our DFT code (113 atoms): 1,725 s on 16 vCPUs (Intel Xeon)."]}